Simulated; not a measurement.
{"formula": "Na2BeGeO4", "space_group": "P2_1/c", "property": "band gap", "method": {"name": "HSE06, without phonons or spin–orbit coupling, but for the values that name the coupling", "program": "dft"}, "notes": ["Coordinates of k are in the reciprocal axes of the conventional cell."], "values": {"band_gap_eV": 5.74, "gap_type": "indirect, but nearly direct", "valence_top_at": "zone-boundary point k = (0, 0.5, 0)", "conduction_bottom_at": "Γ", "least_direct_gap_eV": 5.76, "least_direct_gap_at": "Γ", "band_gap_with_spin_orbit_eV": 5.74}, "structure": {"cell": {"a": 7.221, "b": 4.996, "c": 10.088, "beta": 90.29}, "sites": [["Na", "4e", 0.0009, 0.2096, 0.3906], ["Na", "4e", 0.2606, 0.6844, 0.3627], ["Be", "4e", 0.4995, 0.6566, 0.0871], ["Ge", "4e", 0.279, 0.1557, 0.1601], ["O", "4e", 0.0517, 0.2379, 0.1222], ["O", "4e", 0.3123, 0.6882, 0.6269], ["O", "4e", 0.3142, 0.218, 0.3306], ["O", "4e", 0.4545, 0.171, 0.5747]], "relaxed_in": "r²SCAN", "starting_structure": "a calculated one from the Materials Project"}, "ground_state": {"method": "r²SCAN", "program": "dft", "energy_above_hull_meV_per_atom": 0, "band_gap_eV": 4.61, "magnetic_order": "none"}, "notes_on_the_results": {"notes": ["Spin–orbit coupling doesn't change the gap in r²SCAN on this structure, and so is taken not to change HSE06's."], "on_the_method": {"known_error": "In our tests on crystals other than halides to which it gave 4 to 6 eV, HSE06 missed 14 measured band gaps by 0.4 eV on average, nearly always too narrow, and 28 edges of absorption by as much, either way."}}, "run_times": {"this_property": ["HSE06 single point with band energies (32 atoms, 18 k-points, bands at 6 k-points): 23 s on 16 vCPUs (AMD EPYC).", "r²SCAN+SOC single point with band energies (32 atoms, 32 k-points, with a search for the band edges over many further k-points): 48 s on 16 vCPUs (AMD EPYC).", "Together these used 19 vCPU-minutes.", "Of these, the runs added for a study of the band edges with spin–orbit coupling (methods run: r²SCAN+SOC) used 13 vCPU-minutes.", "A calculation may also rest on runs that weren't added for it."]}}